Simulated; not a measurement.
{"formula": "Ba2As2S5", "space_group": "Pca2_1", "property": "band gap under pressure", "method": {"name": "r²SCAN+rVV10, from cells of slightly less and more volume with the shape and atoms relaxed, at 0 K", "program": "dft", "known_error": "In our tests of r²SCAN on nine mostly stiff crystals without moments, the gap's dE/d ln V was on average 1.0 eV from the measured one and its dE/dP 7 meV per GPa, though a soft crystal's error per GPa can be many times that."}, "notes": ["The remaining notes are on the crystal's structure and ground state.", "The gap in r²SCAN+rVV10 is typically 20 to 30% too narrow, by our tests."], "structure": {"cell": {"a": 17.268, "b": 9.254, "c": 11.926}, "sites": [["Ba", "4a", 0.0734, 0.0032, 0], ["Ba", "4a", 0.0751, 0.5061, 0.0117], ["Ba", "4a", 0.1756, 0.5007, 0.346], ["Ba", "4a", 0.1777, 0.9878, 0.3533], ["As", "4a", 0.0062, 0.7211, 0.274], ["As", "4a", 0.1269, 0.1415, 0.66], ["As", "4a", 0.13, 0.7728, 0.7016], ["As", "4a", 0.2403, 0.2731, 0.0832], ["S", "4a", 0.0042, 0.5171, 0.7626], ["S", "4a", 0.0385, 0.9518, 0.7289], ["S", "4a", 0.052, 0.7482, 0.4505], ["S", "4a", 0.0734, 0.2093, 0.4968], ["S", "4a", 0.1168, 0.7615, 0.1789], ["S", "4a", 0.1317, 0.2359, 0.1785], ["S", "4a", 0.1811, 0.7553, 0.8738], ["S", "4a", 0.1968, 0.2462, 0.9045], ["S", "4a", 0.2124, 0.9464, 0.6192], ["S", "4a", 0.2427, 0.508, 0.5968]], "relaxed_in": "r²SCAN+rVV10", "starting_structure": "a measured one from the Crystallography Open Database"}, "values": {"gap_slope_with_pressure_meV_per_GPa": -63.5, "gap_slope_with_log_volume_eV": 1.97, "least_direct_gap_slope_with_log_volume_eV": 1.97, "hydrostatic_bulk_modulus_GPa": 31.0}, "ground_state": {"method": "r²SCAN+rVV10", "program": "dft", "energy_above_hull_meV_per_atom": 0, "band_gap_eV": 1.52, "magnetic_order": "none"}, "notes_on_the_results": {"notes": ["With 2% less and more volume (steps of 0.02 in ln V), and the shape and atoms relaxed, the pressure changes by +0.65 and −0.59 GPa, which is a bulk modulus of 31.0 GPa. Each 1% of volume changes a by 0.41%, b by 0.31% and c by 0.27%.", "The r²SCAN+rVV10 gap changes by −40 meV when squeezed and by +39 meV when stretched, so dE/d ln V is 1.97 eV and dE/dP is −63.5 meV per GPa.", "The gap stays direct, so the least direct gap has nearly the same slope."]}, "run_times": {"this_property": ["r²SCAN+rVV10 relaxation in a fixed cell, 6 runs (72 atoms, 24 k-points): from 2.2 min (6 steps) to 6.2 min (3 steps) on 16 vCPUs, summing to 28 min.", "r²SCAN+rVV10 single point with band energies, 3 runs (72 atoms, 8 k-points, bands at 24 k-points): 2.1 to 3.1 min each on 16 vCPUs (Intel Xeon), summing to 8.2 min.", "Together these used 9.7 vCPU-hours."]}}